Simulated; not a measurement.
{"formula": "BeO", "space_group": "P6_3mc", "property": "an insulator's quasiparticle gap, as photoemission measures it", "method": {"name": "G₀W₀, starting from the crystal as relaxed in r²SCAN", "program": "dft", "settings": {"start": "r²SCAN"}, "as_run": ["G₀W₀ from r²SCAN, by the DFT code, on the structure that r²SCAN relaxed in the DFT code, with the screening's full dependence on frequency and without spin–orbit coupling or phonons."], "by_quantity": ["band gap, least direct gap: G₀W₀ from r²SCAN"], "in_general": "One step of many-body perturbation theory corrects a starting functional's band edges for screened exchange and correlation. Excitons, phonons and spin–orbit coupling, which usually lower absorption edges, are left out. Started from r²SCAN it averaged 0.1 eV above 24 simple solids' measured gaps, and started from HSE06 0.3, scattering by 0.2. From r²SCAN, shallow filled d levels left gaps too narrow, by 1.4 eV in CuCl and 0.5 in ZnO, probably partly because our basis is incomplete. The DFT code calculates the quasiparticle levels. Our own scripts extrapolate them in plane waves and k-points, interpolate the corrections onto the crystal's denser bands, and for heavy atoms may estimate spin–orbit coupling from its effect in r²SCAN.", "caveats": ["Leaving out phonons usually makes such a gap too wide, but G₀W₀ itself can fall short here, and the two errors then partly cancel: against measured gaps with the phonons' narrowing removed, G₀W₀ from r²SCAN was 0.3 eV too narrow in MgO and 0.9 in LiF."]}, "notes": ["G₀W₀ from r²SCAN, by the DFT code, on the structure that r²SCAN relaxed in the DFT code, with the screening's full dependence on frequency and without spin–orbit coupling or phonons.", "Leaving out phonons usually makes such a gap too wide, but G₀W₀ itself can fall short here, and the two errors then partly cancel: against measured gaps with the phonons' narrowing removed, G₀W₀ from r²SCAN was 0.3 eV too narrow in MgO and 0.9 in LiF."], "structure": {"cell": {"a": 2.69, "c": 4.37}, "sites": [["Be", "2b", "1/3", "2/3", 0], ["O", "2b", "1/3", "2/3", 0.3777]], "relaxed_in": "r²SCAN", "starting_structure": "a measured one from the Crystallography Open Database"}, "values": {"band_gap_by_G₀W₀_from_r²SCAN_in_eV": 11.18, "least_direct_gap_by_G₀W₀_from_r²SCAN_in_eV": 11.18, "excess_of_the_least_direct_gap_over_the_band_gap_by_G₀W₀_from_r²SCAN_in_eV": 0}, "notes_on_the_results": {"notes": ["Band gap by G₀W₀: 11.18 eV, direct, at Γ.", "In r²SCAN, G₀W₀'s two edge states lie 8.55 eV apart. With bare exact exchange in place of r²SCAN's exchange and correlation they would lie 18.8 eV apart, so screening takes back 7.6 eV. The quasiparticles' weights Z are 0.83 at the top and 0.87 at the bottom.", "Convergence: 245 k-points, with the screening and the empty bands cut off at 100 eV, give an unconverged 10.63 eV. Extrapolating the mesh, from 108 and 245 points, changes that by −0.01 eV. Extrapolating the basis, by runs with harder PAW files and cutoffs of up to 600 eV on a coarser mesh, changes it by +0.56 eV. The numerical error is about ±0.06 eV, mostly from the basis."], "on_the_method": {"caveats": ["The numerical error is about ±0.06 eV, mostly from the basis."], "uncertainty_of_the_calculation": {"band gap": "0.06 eV"}}}, "run_times": {"this_calculation": ["G₀W₀@r²SCAN quasiparticle energies with their ground state, 6 runs (4 atoms): from 2 s (18 k-points, 70 bands, 100 eV screening cutoff) to 3.9 min (18 k-points, 924 bands, 600 eV screening cutoff) on 4 vCPUs (Intel Xeon), summing to 5.9 min.", "r²SCAN single point with band energies (4 atoms, 486 k-points, bands at 37 k-points): 1 s on 4 vCPUs (Intel Xeon).", "Together these used 24 vCPU-minutes."]}}